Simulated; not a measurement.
{"formula": "La3N2Br", "space_group": "P6_3/mmc", "property": "optical response and colour of a metal", "method": {"name": "r²SCAN", "program": "dft", "known_error": "In our tests on 21 metals, its reflectance near 633 nm missed the measured one by 4 percentage points in the median, but by 19 to 28 in copper, TiN and AuAl₂, and in an earlier test by 38 in VN."}, "notes": ["The spectrum is that of independent particles, without local fields or spin–orbit coupling. The free electrons' damping isn't calculated, but taken as 0.1 eV. The transitions between bands are smeared by 0.1 eV, and their lifetimes, which would smooth peaks and dips, are left out.", "A reflectance is a flat surface's at normal incidence, and the colour is that of its mirror reflection in daylight. They and ε are means over polarisations. The film is free-standing and has that mean ε, and the sunlight is AM1.5G. The sphere is far smaller than the wavelength, and a value for a range is a mean over photon energy. The dip is the lowest clear local minimum from 390 to 750 nm, and its place is only rough.", "r²SCAN misplaces the f levels of La, so the transitions from or to them are unreliable.", "The lowest plasmon is taken as the first energy at which ε₁ rises through zero with an ε₂ under 2, or under 5 if that zero is sharp. The strongest peak of energy loss can lie far higher. Over 8 eV ε₁ often grazes zero, so the plasmon can be many eV wide, and another zero could have counted. Its energy hasn't been tested against measurement."], "values": {"unscreened_plasma_energy_of_free_electrons_eV": 2.87, "least_unscreened_plasma_energy_over_polarisations_eV": 0.66, "polarisation_of_plasmon_and_onset": "across c", "lowest_plasmon_eV": 11.0, "interband_onset_eV": null, "reflectance_percent": {"450 nm": 17, "550 nm": 8, "633 nm": 30, "650 nm": 36}, "permittivity_at_633_nm": {"ε1": -0.61, "ε2": 2.4}, "dip_in_reflectance": {"wavelength_nm": 550, "reflectance_percent": 8}, "interband_ε2": {"0.5 eV": 19, "0.75 eV": 19, "1 eV": 18, "1.25 eV": 16, "1.5 eV": 7.8, "2 eV": 2.1, "3 eV": 2.0, "5 eV": 6.4}, "plasmonic_quality_−ε1/ε2_at_633_nm": 0.26, "colour_CIELAB": {"L*": 42, "a*": 28, "b*": -9, "C*": 29}, "sunlight_absorbed_by_an_opaque_piece_percent": 58, "daylight_through_a_10_nm_film_percent": 82, "width_of_hyperbolic_range_eV": 0.32, "absorption_of_a_small_sphere_in_water_um2_per_um3": {"400 to 700 nm": 17, "700 to 1350 nm": 17}, "mean_interband_ε2_from_800_to_2500_nm": 16}, "structure": {"cell": {"a": 3.788, "c": 21.126}, "sites": [["La", "2a", 0, 0, 0], ["La", "4f", "1/3", "2/3", 0.134], ["N", "4f", "1/3", "2/3", 0.5786], ["Br", "2b", 0, 0, 0.25]], "relaxed_in": "r²SCAN", "starting_structure": "a guess, made by putting other elements into another crystal's structure, and relaxing or resizing it with learned potentials"}, "ground_state": {"method": "r²SCAN", "program": "dft", "energy_above_hull_meV_per_atom": 0, "magnetic_order": "none"}, "notes_on_the_results": {"notes": ["The free electrons' plasma energy is 2.87 eV (3.5 across c and 0.7 along c). The plasmon is given for light polarised across c, where the crystal conducts best. That polarisation's ε₁ first rises through zero at 1.98 eV, but with an ε₂ of 2.4 that is too damped to count as a plasmon. With such a loss a zero counts only if its width is under a fifth of its energy, and this one's width is 0.68 eV. The lowest zero that is sharp, or has little loss, is the plasmon at 11.00 eV. By axis, the lowest plasmons are: none under 8 eV (a zero at 1.98 eV is too damped) across c and 2.07 eV along c.", "Up to 8 eV, the mean ε₂ of the transitions between bands has a local peak of 6.8 at 4.8 eV. For light polarised across c, the ε₂ of the transitions between bands is already over 1 at 0.3 eV, the lowest energy that is looked at, so no onset is given. A clear window, in which it stays under 1 just above the plasmon, is looked for only where the plasmon lies under 5 eV.", "At 633 nm, by axis, ε is −0.18 + 2.5i across c and −1.5 + 2.1i along c. Depending on the polarisation, it reflects 24% across c and 41% along c, a contrast of 17 points.", "Between 0.5 and 5 eV, a small sphere of it in water absorbs with its most prominent peak at 1.86 eV, where its cross-section for each volume is 50 μm² per μm³ and ε is −3.3 + 2.6i for the polarisation that absorbs most. The sphere's plasmon needs ε₁ near −3.5 and a small ε₂.", "From 0.3 eV, the lowest energy that is looked at, to 0.62 eV the crystal is hyperbolic: ε₁ is negative for one polarisation and positive for another, and in both larger in size than ε₂. The loss matters least at 0.40 eV, where ε is −81 + 51i across c and 31 + 20i along c. Its upper end is set by the positive ε₁, and just beyond it ε is 24 + 24i along c."]}, "run_times": {"this_property": ["r²SCAN single point with independent-particle optics (12 atoms, 288 k-points, 199 bands, k·p interpolation between the k-points): 5.8 min on 4 vCPUs (Intel Xeon)."]}}